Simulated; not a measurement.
{"formula": "Y4MgSe7", "space_group": "Cm", "property": "spin–orbit splittings at the band edges", "method": {"name": "r²SCAN with spin–orbit coupling", "program": "dft", "known_error": "In our tests on 11 semiconductors with no atom heavier than tellurium, r²SCAN's split-off energies were typically 5% under the measured ones (in Carrier and Wei, arXiv:cond-mat/0403409), while its gaps are usually too narrow, and its spin splittings have had only one test against measurement (Sakano et al., arXiv:1205.3005)."}, "notes": ["The bands, and so the gap, were made self-consistent with spin–orbit coupling, with no atom moved.", "Coordinates of k are in the reciprocal axes of the conventional cell."], "caution": "Some of these results are doubtful; see the notes after them.", "structure": {"cell": {"a": 13.087, "b": 3.947, "c": 11.987, "beta": 105.2}, "sites": [["Y", "2a", 0, 0, 0], ["Y", "2a", 0.1191, 0, 0.4373], ["Y", "2a", 0.3066, 0, 0.2003], ["Y", "2a", 0.693, 0, 0.7956], ["Mg", "2a", 0.8896, 0, 0.583], ["Se", "2a", 0.0361, 0, 0.7827], ["Se", "2a", 0.2728, 0, 0.6521], ["Se", "2a", 0.3386, 0, 0.9531], ["Se", "2a", 0.507, 0, 0.5177], ["Se", "2a", 0.6611, 0, 0.056], ["Se", "2a", 0.7492, 0, 0.3647], ["Se", "2a", 0.9657, 0, 0.2215]], "relaxed_in": "r²SCAN+rVV10", "starting_structure": "a calculated one from the Alexandria database"}, "values": {"r²SCAN_gap_without_the_coupling_eV": 1.01, "r²SCAN_gap_with_the_coupling_eV": 0.96, "valence_top_at": "Γ", "conduction_bottom_at": "zone-boundary point k = (1, 0, 0)", "valence_spin_splitting_meV": 0, "valence_spin_splitting_coefficient_α_eV_Å": 0.05, "conduction_spin_splitting_meV": 0, "conduction_spin_splitting_coefficient_α_eV_Å": "under 0.05"}, "ground_state": {"method": "r²SCAN+rVV10", "program": "dft", "energy_above_hull_meV_per_atom": 15, "magnetic_order": "none"}, "notes_on_the_results": {"notes": ["Without the coupling, the valence edge at Γ has three levels within 438 meV. With it, the second pair of levels there lies 328 meV lower than the first, and the third 629 meV lower. The closest fit to one threefold level has a split-off energy of 363 meV. That doesn't count as a value, since levels so far apart may be unrelated, and fit by chance.", "Without the coupling, the conduction edge isn't a threefold level that lies clear of the other bands, so it gets no split-off energy.", "Spins at the valence edge: the band's two branches lie within 1 meV of each other. Near Γ they part by 2αk, with a linear coefficient α of 0.05 eV Å along [0 1 0], under 0.05 along [3 0 1], and next to nothing at right angles to both. The spins circle round the point at right angles to k, in Rashba's pattern. Their component along any one axis makes up at most 81% of their squared length, with each direction of k weighted by its splitting squared. Rashba's pattern makes up 85% of the spins' squared length, with the same weights.", "Spins at the conduction edge: the band's two branches lie within 1 meV of each other. Near the zone-boundary point k = (1, 0, 0) they have no splitting that is linear in k, or one with a coefficient under 0.05 eV Å. The fit gives about 0.019, which is too small to be resolved here.", "The remaining notes are on the crystal's structure and ground state.", "At its size, the gap in r²SCAN+rVV10 is typically 20 to 40% too narrow, by our tests, and can be under half the real one."]}, "run_times": {"this_property": ["r²SCAN single point, 2 runs (12 atoms): 13 s (36 k-points) and 32 s (120 k-points) on 4 vCPUs (AMD EPYC).", "r²SCAN single point with band energies (12 atoms, 36 k-points, bands at 98 k-points): 19 s on 16 vCPUs (AMD EPYC).", "r²SCAN single point with band energies (12 atoms, 36 k-points, bands at 31 k-points): 23 s on 4 vCPUs (AMD EPYC).", "r²SCAN+SOC single point with band energies (12 atoms, 36 k-points, with a search for the band edges over many further k-points): 72 s on 16 vCPUs (AMD EPYC).", "Together these used 29 vCPU-minutes."]}}